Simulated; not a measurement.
{"formula": "Ag3Sc(PO4)2", "space_group": "C2/m", "property": "spin–orbit splittings at the band edges", "method": {"name": "r²SCAN with spin–orbit coupling", "program": "dft", "known_error": "In our tests on 11 semiconductors with no atom heavier than tellurium, r²SCAN's split-off energies were typically 5% under the measured ones (in Carrier and Wei, arXiv:cond-mat/0403409), while its gaps are usually too narrow, and its spin splittings have had only one test against measurement (Sakano et al., arXiv:1205.3005)."}, "notes": ["The bands, and so the gap, were made self-consistent with spin–orbit coupling, with no atom moved.", "The crystal has an inversion, which with time reversal keeps every level twofold, so no band's spins are split.", "Coordinates of k are in the reciprocal axes of the conventional cell.", "The remaining notes are on the crystal's structure and ground state.", "r²SCAN puts Cu's and Ag's filled d levels too high, so such a compound's gap is typically 0.8 to 1.5 eV too narrow, and can close."], "values": {"r²SCAN_gap_without_the_coupling_eV": 2.13, "r²SCAN_gap_with_the_coupling_eV": 2.11, "valence_top_at": "zone-boundary point k = (0.5, 0.5, −0.5)", "conduction_bottom_at": "Γ", "valence_spin_splitting_meV": 0, "valence_spin_splitting_coefficient_α_eV_Å": 0, "conduction_spin_splitting_meV": 0, "conduction_spin_splitting_coefficient_α_eV_Å": 0}, "structure": {"cell": {"a": 8.801, "b": 5.48, "c": 7.385, "beta": 96.54}, "sites": [["Ag", "2a", 0, 0, 0], ["Ag", "4i", 0.3621, 0, 0.8425], ["Sc", "2c", 0, 0, 0.5], ["P", "4i", 0.3312, 0, 0.2879], ["O", "4i", 0.2209, 0, 0.4317], ["O", "4i", 0.2422, 0, 0.095], ["O", "8j", 0.0632, 0.2728, 0.6958]], "relaxed_in": "r²SCAN", "starting_structure": "a calculated one, made by putting other elements into a structure from the Materials Project or the Crystallography Open Database and relaxing it with the learned potential PET-OMat"}, "ground_state": {"method": "r²SCAN", "program": "dft", "energy_above_hull_meV_per_atom": 17, "magnetic_order": "none"}, "notes_on_the_results": {"notes": ["Without the coupling, neither edge is a threefold level that lies clear of the other bands, so no split-off energy is given."]}, "run_times": {"this_property": ["r²SCAN+SOC single point with band energies (14 atoms, 63 k-points, with a search for the band edges over many further k-points): 16 s on 16 vCPUs (AMD EPYC)."]}}